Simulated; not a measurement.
{"reaction": "Cr(CO)5(PF3) → Cr(CO)4(PF3) + CO", "what": "Loss of CO from pentacarbonyl(trifluorophosphine)chromium as a neutral molecule, in the gas", "ligands": {"CO": "carbonyl", "PF3": "trifluorophosphine"}, "about": "Each species is calculated as one uncharged molecule in vacuum, in its lowest form found, whatever its form in a real solid, liquid or vapour. Molecules are chosen to fill series, and some have never been made.", "series": ["Loss of CO from M(CO)5(PF3) as a neutral molecule, in the gas", "Loss of CO from Cr(CO)5Z (Z neutral) as a neutral molecule, in the gas"], "method": {"program": "The DFT code, in Gaussian basis sets, with all electrons and scalar relativity (X2C).", "structures": "Shapes, conformers and spins were searched with the learned potential OrbMol-v2. The lowest few of each spin were then relaxed in PBE0-D3(BJ), which also gave the harmonic vibrations. That used x2c-TZVPPall on C and H, and the energies' basis on other atoms.", "energies": "Single points on those structures, each with a search for lower electronic states, in x2c-TZVPPall (quadruple zeta from K on) with added diffuse functions, and with no counterpoise correction. Open shells are unrestricted, and so is a singlet where that lowers it. Each species has the spin that is lowest in ωB97M-V, which is the main method. ωB97M(2) is a double hybrid. Its second-order term can fail badly for a partly filled d shell, above all in the first row.", "CCSD(T)": "On restricted Hartree–Fock orbitals, in x2c-TZVPPall, plus MP2's change on going to x2c-QZVPPall with added diffuse functions. Hf to Hg instead have cc-pwCVTZ-PP and cc-pwCVQZ-PP, with core potentials. The valence is correlated, with any shells just under it, and the rest is frozen. It isn't extrapolated to a complete basis.", "thermal_terms": "An ideal gas at 1 bar, of rigid rotors with PBE0-D3(BJ)'s unscaled harmonic vibrations. The entropy of modes under about 100 cm⁻¹ is damped by Grimme's formula. Only one conformer counts, so entropies and free energies of floppy molecules are rough. All the methods share these terms, and the spin–orbit shift.", "charges_and_bond_orders": "Intrinsic charges and spin populations come from the DFT code's own form of intrinsic atomic orbitals, and bond orders are Wiberg–Mayer indices in similar orbitals.", "spin_orbit_coupling": "Only degenerate radicals' first-order lowering is counted, from their PBE0 orbitals, or for a free atom from the DFT code's built-in PBE atom."}, "check_against_measurements": "On 25 measured binding enthalpies of neutral ligands (mostly CO on transition metals, and amines and ethers on group 13), ωB97M-V is off by a mean of 13 kJ/mol (12%), and misses the marks that were set beforehand. Its changes between like molecules are 52% off, and 23 of the 27 clear ones have the right sign. The other methods' mean errors are PBE0-D3(BJ) 14% (a miss), r²SCAN-D4 17% (a miss), ωB97M(2) 27% (a miss), CCSD(T) 9.9% on 18. CCSD(T)'s leaves out 2 cases with a free Cu atom or opposed spins, withheld by a rule made after this check showed that such values can be far off.", "check_of_the_search": "Of 139 random reactions that were searched again, with 2.5 times the effort and other random starts, 0 of 263 species and 2 of 32 saddles came out over 4 kJ/mol lower. The largest fall in a barrier was 41 kJ/mol (13%). The reaction enthalpies moved by a mean of 0.1 kJ/mol (0.04%). That leaves out 1 whose repeat hadn't ended.", "products_less_reactants": {"enthalpy_at_298_K_kJ_per_mol": {"ωB97M-V": 167.4, "PBE0-D3(BJ)": 190.7, "r²SCAN-D4": 194.8, "ωB97M(2)": 195.4, "CCSD(T)": 183.6}, "agreement": "The 5 values agree on its sign. They span 28 kJ/mol, or 17% of ωB97M-V's.", "its_parts_kJ_per_mol": {"ωB97M-V electronic energy": 175.1, "spin–orbit shift": 0.0, "PBE0-D3(BJ) zero-point energy": -10.8, "heating to 298 K": 3.1}, "PBE0-D3(BJ)_entropy_at_298_K_J_per_mol_K": 165, "ωB97M-V_Gibbs_energy_at_1_bar_kJ_per_mol": {"298 K": 118, "500 K": 84, "700 K": 50}, "D3(BJ)_dispersion's_part_of_PBE0's_value_kJ_per_mol": 12.5}, "the_broken_bond_in_PBE0-D3(BJ)": {"ligand": "CO", "distances_Å": {"Cr–C": 1.888}, "bond_order": 0.78, "relaxed_force_constant_N_per_m": 246, "ligand's_intrinsic_charge_e": -0.07, "ligand's_Bader_charge_e": -0.2, "electronic_energy_to_part_the_unrelaxed_fragments_kJ_per_mol": 204, "their_relaxation_afterwards_kJ_per_mol": {"the rest": -5, "the ligand": -1}}, "ceilings_on_the_rate": {"method": "A rough ceiling, as no path was searched: the equilibrium constant, times the rate at which the two products would rejoin if every collision of hard spheres 5 Å across did so, and at most kT/h. A barrier to rejoining, a change of spin or the need to line up makes the real rate lower, perhaps by powers of ten. It's the forward rate alone, in the high-pressure limit, so a small molecule at a reactor's pressure can be far slower, and a surface far faster. The rates aren't checked against measurements, and an error of 10 kJ/mol changes one 8-fold at 300 °C. The methods share their entropies, whose error can be tenfold too, and isn't in the spread.", "200 °C": {"log10_of_the_rate_per_s": {"ωB97M-V": 0.1, "PBE0-D3(BJ)": -2.5, "r²SCAN-D4": -2.9, "ωB97M(2)": -3.0, "CCSD(T)": -1.7}, "spread_across_methods_in_powers_of_ten": 3.1, "in_ωB97M-V": {"set_by": "the products' parting", "ΔH_kJ_per_mol": 167, "log10_of_the_prefactor_of_exp(−ΔH/RT)_per_s": 18.5}}, "300 °C": {"log10_of_the_rate_per_s": {"ωB97M-V": 3.3, "PBE0-D3(BJ)": 1.2, "r²SCAN-D4": 0.8, "ωB97M(2)": 0.8, "CCSD(T)": 1.8}, "spread_across_methods_in_powers_of_ten": 2.6, "in_ωB97M-V": {"set_by": "the products' parting", "ΔH_kJ_per_mol": 166, "log10_of_the_prefactor_of_exp(−ΔH/RT)_per_s": 18.4}}, "400 °C": {"log10_of_the_rate_per_s": {"ωB97M-V": 5.6, "PBE0-D3(BJ)": 3.8, "r²SCAN-D4": 3.4, "ωB97M(2)": 3.4, "CCSD(T)": 4.3}, "spread_across_methods_in_powers_of_ten": 2.2, "in_ωB97M-V": {"set_by": "the products' parting", "ΔH_kJ_per_mol": 165, "log10_of_the_prefactor_of_exp(−ΔH/RT)_per_s": 18.4}}}, "species": [{"species": "Cr(CO)5(PF3)", "name": "pentacarbonyl(trifluorophosphine)chromium", "formula": "C5CrF3O5P", "spin": "singlet", "spins_tried": ["singlet", "triplet", "quintet"], "starts_relaxed": {"by the learned potential": 26, "by DFT, until clearly higher": 3}, "in_PBE0-D3(BJ)": {"bonds_to_the_centre": [{"ligand": "CO", "count": 5, "distances_Å": {"Cr–C": 1.885}, "bond_order": 0.79, "relaxed_force_constant_N_per_m": 251, "ligand's_intrinsic_charge_e": -0.08}, {"ligand": "PF3", "count": 1, "distances_Å": {"Cr–P": 2.204}, "bond_order": 0.62, "relaxed_force_constant_N_per_m": 190, "ligand's_intrinsic_charge_e": 0.14}], "angles_degrees": {"C–Cr–C": [90, 179], "C–Cr–P": [89, 90, 91, 179]}, "centre's_charge_e": {"intrinsic": 0.19, "Bader": 1.07}, "dipole_moment_D": 0.09, "highest_filled_level_eV": -7.51, "orbital_gap_eV": 6.03, "zero_point_energy_kJ_per_mol": 143.2, "entropy_at_298_K_J_per_mol_K": 528, "strongest_harmonic_infrared_bands_[cm⁻¹,km/mol]": [[701, 331], [886, 488], [896, 299], [2096, 3640], [2112, 748]], "atoms_Å": "Cr 0.000 0.000 0.000; C -0.805 0.078 -1.702; O -1.281 0.126 -2.735; C 1.691 0.124 -0.808; O 2.712 0.200 -1.301; C -0.067 1.881 0.126; O -0.096 3.016 0.200; C 0.822 -0.078 1.698; O 1.323 -0.124 2.718; C 0.091 -1.880 -0.122; O 0.157 -3.013 -0.198; F -3.032 1.006 0.651; P -2.007 -0.143 0.901; F -2.929 -1.338 0.510; F -2.172 -0.243 2.449"}}, {"species": "Cr(CO)4(PF3)", "name": "tetracarbonyl(trifluorophosphine)chromium", "formula": "C4CrF3O4P", "spin": "singlet", "spins_tried": ["singlet", "triplet", "quintet"], "starts_relaxed": {"by the learned potential": 40, "by DFT, until clearly higher": 5}, "in_PBE0-D3(BJ)": {"bonds_to_the_centre": [{"ligand": "CO", "count": 1, "distances_Å": {"Cr–C": 1.819}, "bond_order": 1.08, "relaxed_force_constant_N_per_m": 309, "ligand's_intrinsic_charge_e": -0.12}, {"ligand": "CO", "count": 3, "distances_Å": {"Cr–C": 1.889}, "bond_order": 0.81, "relaxed_force_constant_N_per_m": 232, "ligand's_intrinsic_charge_e": -0.1}, {"ligand": "PF3", "count": 1, "distances_Å": {"Cr–P": 2.207}, "bond_order": 0.65, "relaxed_force_constant_N_per_m": 174, "ligand's_intrinsic_charge_e": 0.11}], "angles_degrees": {"C–Cr–C": [89, 90, 179], "C–Cr–P": [88, 90, 177]}, "centre's_charge_e": {"intrinsic": 0.26, "Bader": 1.06}, "dipole_moment_D": 2.24, "highest_filled_level_eV": -7.17, "orbital_gap_eV": 3.74, "zero_point_energy_kJ_per_mol": 119.0, "entropy_at_298_K_J_per_mol_K": 496, "strongest_harmonic_infrared_bands_[cm⁻¹,km/mol]": [[875, 436], [894, 411], [2053, 876], [2078, 2089], [2098, 735]], "atoms_Å": "Cr 0.000 0.000 0.000; C -0.286 0.418 -1.747; O -0.456 0.666 -2.852; C -1.530 -1.108 -0.006; O -2.455 -1.770 -0.063; C 1.534 1.104 0.023; O 2.451 1.777 -0.018; C 1.055 -1.452 -0.566; O 1.680 -2.309 -0.980; F -0.806 3.159 0.147; P -1.260 1.724 0.557; F -1.598 2.024 2.056; F -2.711 1.797 -0.011"}}, {"species": "CO", "name": "carbon monoxide", "formula": "CO", "smiles": "[C-]#[O+]", "spin": "singlet"}], "run_times": ["search over shapes, conformers and spins, with the learned potential OrbMol-v2, 3 runs (2 to 15 atoms): 11 to 155 s each on 4 vCPUs (AMD EPYC, Intel Xeon).", "PBE0-D3(BJ) relaxations and vibrations, in the DFT code, 2 runs (13 to 15 atoms): 1,958 to 3,104 s each on 8 vCPUs (AMD EPYC).", "single points in four functionals, with PBE0's charges and bond orders, in the DFT code, 2 runs (13 to 15 atoms): 306 to 569 s each on 8 vCPUs (AMD EPYC).", "PBE0-D3(BJ) relaxations and vibrations, in the DFT code (2 atoms): 6 s on 4 vCPUs (AMD EPYC).", "single points in four functionals, with PBE0's charges and bond orders, in the DFT code (2 atoms): 9 s on 4 vCPUs (AMD EPYC).", "CCSD(T) in a triple-zeta basis, and MP2 in a quadruple-zeta one, in the DFT code (15 atoms): 38 s on one H200.", "CCSD(T) in a triple-zeta basis, and MP2 in a quadruple-zeta one, in the DFT code (13 atoms): 1,852 s on 16 vCPUs (AMD EPYC).", "CCSD(T) in a triple-zeta basis, and MP2 in a quadruple-zeta one, in the DFT code (2 atoms): 3 s on 4 vCPUs (AMD EPYC).", "PBE0-D3(BJ) single points of the two unrelaxed fragments, in the DFT code (13 atoms): 59 s on 8 vCPUs (AMD EPYC)."]}